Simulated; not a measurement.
{"formula": "MgPd3Al6", "space_group": "P2_1/m", "property": "Bader charges", "method": {"name": "r²SCAN, with Bader's analysis of the density", "program": "our DFT code", "known_error": "In our tests on over 100 crystals, our DFT code's and VASP's mean charges of an element differed by 0.01 e in the median, and by about 0.3 e at most, in perchlorates, where our DFT code's match a calculation with all the electrons."}, "notes": ["Sites are numbered by element in the order of the structure's list, and are given only where an element's atoms differ by 0.05 e or more.", "A Bader charge is not an oxidation state: in a salt it's usually smaller, and in an alloy it also counts how the atoms share the space.", "Our own script averages the atoms' charges, and gives any maximum of the density on a bond between two like atoms of a non-metal or metalloid to those atoms.", "Electrons between the atoms, as in an electride, count as an atom's unless the density has a maximum there."], "structure": {"cell": {"a": 7.89, "b": 4.082, "c": 10.378, "beta": 98.86}, "sites": [["Mg", "2e", 0.0188, 0.25, 0.2752], ["Pd", "2e", 0.1266, 0.25, 0.5612], ["Pd", "2e", 0.3674, 0.25, 0.3269], ["Pd", "2e", 0.7506, 0.25, 0.0522], ["Al", "2e", 0.0662, 0.25, 0.9328], ["Al", "2e", 0.4201, 0.25, 0.0644], ["Al", "2e", 0.4459, 0.25, 0.5797], ["Al", "2e", 0.6767, 0.25, 0.2815], ["Al", "2e", 0.7353, 0.25, 0.81], ["Al", "2e", 0.7932, 0.25, 0.5584]], "relaxed_in": "r²SCAN", "starting_structure": "a calculated one from the Alexandria database"}, "values": {"mean_charges_e": {"Mg": 1.58, "Pd": -3.03, "Al": 1.25}, "charges_of_unlike_sites_e": {"Pd1": -2.14, "Pd2": -3.47, "Pd3": -3.47, "Al1": 0.88, "Al2": 1.51, "Al3": 1.48, "Al4": 1.13, "Al5": 1.14, "Al6": 1.36}, "mean_basin_volumes_Å3": {"Mg": 6.0, "Pd": 31.0, "Al": 11.0}}, "ground_state": {"method": "r²SCAN", "program": "our DFT code", "energy_above_hull_meV_per_atom": 79, "magnetic_order": "none"}, "run_times": {"this_property": ["Our DFT code, r²SCAN single point with Bader charges (20 atoms, 280 k-points): 48 s on 16 vCPUs (Intel Xeon)."]}}